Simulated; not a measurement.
{"material": "amorphous Sb₁₆Te₈₄", "family": "selector and phase-change alloys", "design": {"base": "Te", "second": "Sb", "second_percent": 16, "third": null, "third_percent": 0, "fourth": null, "fourth_percent": 0}, "nominal_atomic_percent": {"Sb": 16.0, "Te": 84.0}, "method": "One cell of this glass, which learned potentials quenched from the melt and DFT then relaxed. One cell's values scatter about the glass's. The melts were cooled under a load, which was chosen to bring six trial glasses near their measured densities. So fast a quench leaves more disorder than a real glass has, and the composition may really crystallise or unmix. VASP then calculated the cells in r²SCAN+rVV10 at one k-point, without spin. A cell counts as relaxed if no force is over 0.15 eV/Å. A learned potential proposes how the ions follow a strain or a field, and directions in which it slides are pinned. That can leave one cell's modulus a fifth too high. The moduli are Voigt's averages, an upper bound. Neighbours are counted within 0.4 Å of the sum of their covalent radii but not across four-membered rings, and their means are over the atoms. The mean bond length averages each kind of bond's median. The formation energy is from the elements' crystals and molecules, whose runs had their own cutoff and k-meshes, with no correction. The electrons' responses are plain r²SCAN's. The spectrum is of independent electrons on a finer mesh, with the empty bands raised by HSE06's shift. Tauc's line is fitted where α is 100,000 to 400,000 per cm. The index is at 1550 nm, from that spectrum alone. The index leaves out the defects' absorption, below the Tauc gap or under 0.25 eV in r²SCAN. A nearly gapless cell's index can be a fifth from the others'.", "check_against_measurements": {"summary": "Against measurements on chalcogenide films and glasses, this method's mean error, and its root-mean-square error in a change, were: density 3% low and 4% (32 cases, and 1 with no value); Young's modulus 14% low and 20% (32 cases); index 7% high and 11% (18 cases); dielectric constant κ 4% high and 24% (8 cases, and 2 with no value); Tauc gap 22% low and 29% (27 cases). Over amorphous materials of all sorts, they were 1% high and 2% for 50 bond lengths, and 1% high and 13% for 53 coordination numbers. Between like materials the Tauc gap did no better than predicting no change. There were too few cases to judge dielectric constant κ. No formation energy or thermal conductivity was compared.", "properties": {"density": {"bar": "met", "least_change_taken_as_resolved": "10%"}, "Young's modulus": {"bar": "missed, with an error in a change of 20%, against a bar of 13% and 44% for predicting no change", "least_change_taken_as_resolved": "22%"}, "refractive index": {"bar": "missed, with an error in a change of 11%, against a bar of 3.5% and 22% for predicting no change", "least_change_taken_as_resolved": "13%"}, "mean bond length": {"bar": "missed, with an error in a change of 2.7% among films, against a bar of 2% and 22% for predicting no change", "least_change_taken_as_resolved": "4%"}, "mean coordination number": {"bar": "missed, with an error in a change of 13% (15% among films), against a bar of 10% and 69% for predicting no change", "least_change_taken_as_resolved": "17%"}}, "failed": {"Tauc gap, between like materials": "an error in a change of 29%, against a bar of 9% and 24% for predicting no change"}}, "atoms_in_the_cell": {"Sb": 16, "Te": 84}, "density_g_per_cm3": 5.882, "youngs_modulus_gpa": 20.898, "mean_coordination": 2.42, "mean_bond_length_angstrom": 2.889, "formation_energy_ev_per_atom": 0.075, "bulk_modulus_gpa": 19.466, "shear_modulus_gpa": 7.91, "failures": [], "structure_from_the_learned_potential": {"cubic_cell_side_angstrom": 15.029, "positions_angstrom": {"Sb": [[10.312, 12.988, 8.965], [3.566, 4.072, 12.756], [5.971, 9.631, 5.918], [11.609, 8.444, 0.724], [5.82, 1.034, 12.183], [2.087, 7.812, 3.961], [7.598, 3.545, 6.197], [13.427, 7.698, 4.83], [10.895, 5.341, 13.362], [10.408, 9.092, 11.423], [13.419, 6.143, 10.144], [4.598, 1.549, 8.126], [11.207, 3.705, 4.06], [5.798, 12.697, 8.283], [12.359, 13.714, 5.362], [3.047, 11.313, 2.363]], "Te": [[3.288, 10.239, 5.172], [14.469, 8.207, 1.068], [13.26, 4.336, 14.646], [2.55, 3.281, 6.993], [0.393, 8.331, 8.673], [1.273, 2.733, 1.381], [10.189, 2.289, 6.314], [13.513, 0.444, 14.264], [12.307, 0.009, 7.937], [3.386, 5.819, 8.06], [9.815, 2.006, 1.016], [2.854, 6.51, 11.176], [6.031, 1.346, 5.318], [11.494, 5.813, 5.939], [6.557, 14.186, 1.578], [3.326, 1.7, 10.812], [14.537, 13.531, 0.977], [1.597, 1.021, 14.184], [9.707, 10.688, 13.895], [11.807, 12.291, 12.926], [1.104, 6.691, 13.3], [2.691, 12.063, 14.258], [6.682, 12.338, 5.583], [12.446, 11.736, 2.386], [4.376, 1.682, 14.589], [10.78, 11.549, 6.291], [6.927, 7.226, 8.691], [10.072, 14.64, 11.5], [0.322, 9.868, 11.305], [13.844, 1.702, 2.316], [8.859, 7.183, 4.903], [0.403, 2.595, 9.23], [0.762, 0.726, 6.267], [5.299, 6.213, 6.041], [7.945, 14.787, 7.774], [6.378, 4.341, 12.363], [14.623, 6.007, 2.802], [14.047, 2.949, 4.836], [10.664, 5.887, 1.312], [3.717, 14.483, 2.948], [3.973, 2.203, 3.48], [13.382, 1.671, 11.113], [1.077, 14.146, 4.088], [5.764, 11.503, 1.236], [8.159, 10.958, 9.754], [14.705, 13.486, 8.849], [6.814, 8.473, 3.337], [3.343, 8.671, 1.375], [7.185, 2.368, 1.846], [8.387, 7.05, 12.073], [9.144, 5.492, 9.24], [10.947, 9.463, 3.434], [8.455, 10.753, 2.578], [8.451, 1.385, 9.977], [3.328, 14.135, 7.604], [9.648, 2.75, 13.412], [11.285, 7.591, 8.87], [11.44, 4.084, 10.716], [3.475, 9.526, 13.42], [8.065, 14.387, 13.909], [10.043, 0.008, 4.066], [4.812, 13.544, 11.449], [12.693, 7.922, 12.694], [14.985, 4.229, 12.5], [8.641, 9.256, 7.563], [4.215, 10.051, 8.618], [10.173, 13.267, 1.772], [3.938, 5.714, 0.177], [1.751, 11.934, 10.246], [3.931, 5.538, 3.706], [8.069, 4.599, 3.619], [13.245, 9.897, 7.385], [14.997, 11.742, 6.047], [12.384, 11.317, 10.325], [6.721, 5.666, 0.481], [0.593, 6.619, 6.298], [15.021, 10.223, 3.542], [14.781, 14.253, 11.679], [13.541, 4.16, 7.852], [14.921, 11.458, 14.101], [5.303, 9.73, 11.205], [6.939, 12.138, 12.65], [6.324, 4.277, 9.587], [7.377, 8.184, 14.429]]}}, "structure_relaxed_by_dft": {"cubic_cell_side_angstrom": 15.292, "positions_angstrom": {"Sb": [[10.433, 13.027, 9.019], [3.541, 4.145, 13.134], [6.021, 9.85, 6.208], [11.682, 8.795, 0.789], [5.713, 1.077, 12.317], [2.184, 7.909, 3.88], [7.803, 3.665, 6.295], [13.593, 7.827, 4.925], [11.175, 5.541, 13.775], [10.624, 9.25, 11.599], [13.68, 6.123, 10.109], [4.531, 1.786, 8.501], [11.493, 3.641, 4.204], [5.841, 13.078, 8.517], [12.592, 13.938, 5.358], [3.118, 11.429, 2.272]], "Te": [[3.333, 10.264, 5.091], [14.542, 8.284, 1.128], [13.524, 4.325, 14.975], [2.59, 3.4, 7.129], [0.376, 8.41, 8.538], [1.403, 2.641, 1.39], [10.36, 2.25, 6.411], [13.94, 0.202, 14.701], [12.53, 0.018, 8.002], [3.483, 5.85, 8.179], [10.0, 2.08, 0.922], [2.743, 6.358, 11.255], [6.117, 1.462, 5.659], [11.697, 5.832, 5.998], [6.856, 14.453, 1.691], [3.164, 1.875, 11.109], [14.886, 13.418, 1.007], [1.662, 0.871, 14.534], [9.934, 11.037, 13.876], [12.041, 12.647, 12.828], [1.123, 7.137, 13.364], [2.592, 12.002, 14.448], [6.554, 12.584, 5.766], [12.662, 11.989, 2.457], [4.506, 1.621, 14.829], [10.989, 11.823, 6.412], [7.248, 7.147, 8.893], [10.217, 15.075, 11.675], [0.228, 9.869, 11.579], [14.227, 1.66, 2.33], [8.915, 7.231, 4.914], [0.271, 2.633, 9.416], [0.798, 0.777, 6.23], [5.581, 6.286, 6.289], [8.036, 14.982, 7.932], [6.3, 4.63, 12.681], [14.541, 6.072, 2.842], [14.443, 2.991, 4.825], [10.557, 6.282, 1.303], [4.16, 14.753, 2.968], [4.234, 2.123, 3.595], [13.651, 1.64, 11.33], [1.256, 14.357, 4.183], [5.846, 11.8, 1.3], [8.259, 11.057, 9.658], [14.79, 13.809, 8.785], [6.883, 8.793, 3.661], [3.489, 8.765, 1.34], [7.405, 2.259, 1.942], [8.653, 7.155, 12.458], [9.544, 5.563, 9.624], [11.059, 9.653, 3.608], [8.651, 11.0, 2.763], [8.579, 1.459, 10.016], [3.352, 14.597, 7.933], [9.625, 3.04, 13.69], [11.527, 7.645, 8.986], [11.808, 4.172, 11.148], [3.728, 9.592, 13.672], [8.331, 14.718, 13.881], [10.313, 0.065, 4.082], [4.822, 13.78, 11.747], [12.814, 8.03, 13.004], [15.276, 4.59, 12.924], [8.818, 9.243, 7.531], [3.753, 10.393, 9.193], [10.306, 13.523, 1.795], [4.205, 5.705, 0.384], [1.814, 11.981, 10.433], [4.131, 5.779, 3.913], [8.263, 4.559, 3.644], [13.632, 10.091, 7.431], [15.291, 12.034, 5.922], [12.57, 11.386, 10.345], [6.928, 6.209, 0.703], [0.589, 6.729, 6.273], [15.206, 10.335, 3.478], [14.809, 14.33, 11.59], [13.672, 4.129, 7.972], [15.047, 11.426, 14.096], [5.45, 9.949, 11.384], [7.133, 12.445, 12.76], [6.563, 4.36, 9.97], [7.443, 8.538, 14.563]]}}, "run_times": ["melt and quench on a learned NEP in LAMMPS, and an anneal on PET-MAD-S 1.6, 6 runs (100 atoms): 884 to 1,113 s each on 4 vCPUs (AMD EPYC).", "r²SCAN+rVV10 relaxation in VASP, 5 runs (100 atoms): 1,191 to 5,726 s each on 16 vCPUs (AMD EPYC, Intel Xeon).", "a step, with no result, 3 runs: 151 to 189 s each on 16 vCPUs (AMD EPYC).", "r²SCAN+rVV10 elastic constants in VASP, 5 runs (100 atoms): 1,012 to 1,669 s each on 16 vCPUs (AMD EPYC, Intel Xeon).", "HSE06 levels in VASP, 3 runs (100 atoms): 273 to 668 s each on 16 vCPUs (AMD EPYC, Intel Xeon).", "r²SCAN optical spectrum in VASP, 3 runs (100 atoms): 543 to 973 s each on 16 vCPUs (AMD EPYC, Intel Xeon)."]}